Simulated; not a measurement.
{"formula": "Mg5Ag4Bi", "space_group": "P4/mmm", "property": "plasma frequency and Fermi velocity", "method": {"name": "r²SCAN", "program": "The DFT code and BoltzTraP2 26.3.1", "known_error": "In our tests on 28 metals, its plasma frequencies missed the measured ones by 13% in the median and were mostly too high, most of all in the magnets Fe and FeSn, at 1.7 and 2.6 times the measured."}, "notes": ["BoltzTraP2 interpolated the bands from 675 irreducible k-points. The sums over the Fermi surface are at 300 K, without spin–orbit coupling. The plasma frequency is Drude's, unscreened. All electrons are taken to have one mean free path λ, which isn't calculated. Correlations that make electrons heavier are left out."], "values": {"plasma_frequency_eV": 6.4, "rms_fermi_velocity_1e5_m_per_s": 10.5, "resistivity_times_mean_free_path_1e-16_ohm_m2": 13.5, "lowest_plasma_frequency_eV": 5.35, "highest_plasma_frequency_eV": 6.87, "resistivity_times_mean_free_path_along_best_axis_1e-16_ohm_m2": 11.9, "resistivity_times_mean_free_path_along_worst_axis_1e-16_ohm_m2": 18.8}, "structure": {"cell": {"a": 3.363, "c": 17.488}, "sites": [["Mg", "1a", 0, 0, 0], ["Mg", "2g", 0, 0, 0.1838], ["Mg", "2g", 0, 0, 0.3666], ["Ag", "2h", 0.5, 0.5, 0.0922], ["Ag", "2h", 0.5, 0.5, 0.2751], ["Bi", "1d", 0.5, 0.5, 0.5]], "relaxed_in": "r²SCAN", "starting_structure": "a calculated one from the Alexandria database"}, "ground_state": {"method": "r²SCAN", "program": "dft", "energy_above_hull_meV_per_atom": 60, "magnetic_order": "none"}, "notes_on_the_results": {"notes": ["The plasma frequency is 6.87 eV in the ab plane and 5.35 along c, with a root mean square of 6.40. On their own k-mesh, these sums have 0.28 states per eV and atom at the Fermi level.", "The resistivity times λ is 11.9 × 10⁻¹⁶ Ω m² in the ab plane and 18.8 along c, with a harmonic mean of 13.5."]}, "run_times": {"this_property": ["r²SCAN single point with band energies, 6 runs (10 atoms, 256 k-points): from 19 s (bands at 56 k-points) to 38 s (bands at 320 k-points) on 4 vCPUs, summing to 2.9 min.", "r²SCAN single point with band energies (10 atoms, 256 k-points, bands at 675 k-points): 3 s on one H100 GPU.", "BoltzTraP2, band interpolation and Boltzmann transport, 4 runs (10 atoms, 6 bands): from 11 s (675 irreducible k-points) to 15 s (275 irreducible k-points) on 4 vCPUs (Intel Xeon), summing to 56 s.", "Together these used 15 vCPU-minutes and 3 s of an H100."]}}